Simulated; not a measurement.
{"formula": "KPbVO5", "space_group": "C2/c", "property": "spin–orbit splittings at the band edges", "method": {"name": "r²SCAN with spin–orbit coupling", "program": "dft", "known_error": "In our tests on 11 semiconductors with no atom heavier than tellurium, r²SCAN's split-off energies were typically 5% under the measured ones (in Carrier and Wei, arXiv:cond-mat/0403409), while its gaps are usually too narrow, and its spin splittings have had only one test against measurement (Sakano et al., arXiv:1205.3005)."}, "notes": ["The bands, and so the gap, were made self-consistent with spin–orbit coupling, with no atom moved.", "The crystal has an inversion, which with time reversal keeps every level twofold, so no band's spins are split.", "Coordinates of k are in the reciprocal axes of the conventional cell.", "The remaining notes are on the crystal's structure and ground state.", "The gap in r²SCAN is typically 20 to 30% too narrow, by our tests."], "structure": {"cell": {"a": 7.248, "b": 9.79, "c": 7.503, "beta": 114.09}, "sites": [["K", "4e", 0, 0.3416, 0.25], ["Pb", "4a", 0, 0, 0], ["V", "4e", 0, 0.6877, 0.25], ["O", "4e", 0, 0.0824, 0.25], ["O", "8f", 0.098, 0.2089, 0.625], ["O", "8f", 0.1825, 0.4173, 0.9088]], "relaxed_in": "r²SCAN", "starting_structure": "a calculated one from the Alexandria database"}, "values": {"r²SCAN_gap_without_the_coupling_eV": 1.77, "r²SCAN_gap_with_the_coupling_eV": 1.79, "valence_top_at": "zone-boundary point k = (0.5, 0.5, 0)", "conduction_bottom_at": "zone-boundary point k = (0, 1, 0)", "valence_spin_splitting_meV": 0, "valence_spin_splitting_coefficient_α_eV_Å": 0, "conduction_spin_splitting_meV": 0, "conduction_spin_splitting_coefficient_α_eV_Å": 0}, "ground_state": {"method": "r²SCAN", "program": "dft", "energy_above_hull_meV_per_atom": 22, "magnetic_order": "none"}, "notes_on_the_results": {"notes": ["Without the coupling, neither edge is a threefold level that lies clear of the other bands, so no split-off energy is given."]}, "run_times": {"this_property": ["r²SCAN+SOC single point with band energies (16 atoms, 45 k-points, with a search for the band edges over many further k-points): 18 s on 16 vCPUs (Intel Xeon)."]}}